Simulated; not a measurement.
{"formula": "BSe", "space_group": "R-3m", "property": "spin–orbit splittings at the band edges", "method": {"name": "r²SCAN with spin–orbit coupling", "program": "dft", "known_error": "In our tests on 11 semiconductors with no atom heavier than tellurium, r²SCAN's split-off energies were typically 5% under the measured ones (in Carrier and Wei, arXiv:cond-mat/0403409), while its gaps are usually too narrow, and its spin splittings have had only one test against measurement (Sakano et al., arXiv:1205.3005)."}, "notes": ["The bands, and so the gap, were made self-consistent with spin–orbit coupling, with no atom moved.", "The crystal has an inversion, which with time reversal keeps every level twofold, so no band's spins are split.", "Coordinates of k are in the reciprocal axes of the conventional cell.", "The remaining notes are on the crystal's structure and ground state.", "The gap in r²SCAN+rVV10 is typically 20 to 30% too narrow, by our tests."], "structure": {"cell": {"a": 3.255, "c": 21.233}, "sites": [["B", "6c", 0, 0, 0.0396], ["Se", "6c", 0, 0, 0.2504]], "relaxed_in": "r²SCAN+rVV10", "starting_structure": "a calculated one from the Open Quantum Materials Database"}, "values": {"r²SCAN_gap_without_the_coupling_eV": 2.08, "r²SCAN_gap_with_the_coupling_eV": 2.06, "valence_top_at": "zone-boundary point k = (0, 0, 1.5)", "conduction_bottom_at": "near k = (0, 0.3, 0.42)", "valence_spin_splitting_meV": 0, "valence_spin_splitting_coefficient_α_eV_Å": 0, "conduction_spin_splitting_meV": 0, "conduction_spin_splitting_coefficient_α_eV_Å": 0}, "ground_state": {"method": "r²SCAN+rVV10", "program": "dft", "energy_above_hull_meV_per_atom": 12, "magnetic_order": "none"}, "notes_on_the_results": {"notes": ["Without the coupling, neither edge is a threefold level that lies clear of the other bands, so no split-off energy is given.", "The remaining notes are on the crystal's structure and ground state.", "The crystal lies 12 meV per atom above another structure of this formula, one from our own calculations in space group C2/m."]}, "run_times": {"this_property": ["r²SCAN single point, 2 runs (4 atoms): 5 s (196 k-points) and 5 s (722 k-points) on 4 vCPUs (AMD EPYC).", "r²SCAN single point with band energies, 3 runs (4 atoms, 196 k-points): from 3 s (bands at 89 k-points) to 5 s (bands at 36 k-points) on 4 vCPUs (AMD EPYC), summing to 13 s.", "r²SCAN+SOC single point with band energies (4 atoms, 196 k-points, with a search for the band edges over many further k-points): 6 s on 4 vCPUs (AMD EPYC).", "Together these used 1.9 vCPU-minutes."]}}